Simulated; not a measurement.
{"formula": "Ba2Rh3AuSn4", "space_group": "P-4m2", "property": "plasma frequency and Fermi velocity", "method": {"name": "r²SCAN", "program": "The DFT code and BoltzTraP2 26.3.1", "known_error": "In our tests on 28 metals, its plasma frequencies missed the measured ones by 13% in the median and were mostly too high, most of all in the magnets Fe and FeSn, at 1.7 and 2.6 times the measured."}, "notes": ["BoltzTraP2 interpolated the bands from 576 irreducible k-points. The sums over the Fermi surface are at 300 K, without spin–orbit coupling. The plasma frequency is Drude's, unscreened. All electrons are taken to have one mean free path λ, which isn't calculated. Correlations that make electrons heavier are left out."], "values": {"plasma_frequency_eV": 3.8, "rms_fermi_velocity_1e5_m_per_s": 4.59, "resistivity_times_mean_free_path_1e-16_ohm_m2": 16.5, "lowest_plasma_frequency_eV": 2.13, "highest_plasma_frequency_eV": 4.41, "resistivity_times_mean_free_path_along_best_axis_1e-16_ohm_m2": 12.4, "resistivity_times_mean_free_path_along_worst_axis_1e-16_ohm_m2": 48.8}, "structure": {"cell": {"a": 4.759, "c": 10.625}, "sites": [["Ba", "2g", 0, 0.5, 0.2452], ["Rh", "1a", 0, 0, 0], ["Rh", "2g", 0, 0.5, 0.6212], ["Au", "1b", 0.5, 0.5, 0], ["Sn", "1c", 0.5, 0.5, 0.5], ["Sn", "1d", 0, 0, 0.5], ["Sn", "2g", 0, 0.5, 0.8728]], "relaxed_in": "r²SCAN", "starting_structure": "a calculated one from the Alexandria database"}, "ground_state": {"method": "r²SCAN", "program": "dft", "energy_above_hull_meV_per_atom": 62, "magnetic_order": "none"}, "notes_on_the_results": {"notes": ["The plasma frequency is 4.41 eV in the ab plane and 2.13 along c, with a root mean square of 3.80. On their own k-mesh, these sums have 0.63 states per eV and atom at the Fermi level.", "The resistivity times λ is 12.4 × 10⁻¹⁶ Ω m² in the ab plane and 48.8 along c, with a harmonic mean of 16.5."]}, "run_times": {"this_property": ["r²SCAN single point with band energies (10 atoms, 192 k-points, bands at 40 k-points): 36 s on 4 vCPUs (Intel Xeon).", "r²SCAN single point with band energies, 6 runs (10 atoms, 192 k-points): from 15 s (bands at 228 k-points) to 47 s (bands at 320 k-points) on 16 vCPUs (AMD EPYC), summing to 3.3 min.", "BoltzTraP2, band interpolation and Boltzmann transport, 4 runs (10 atoms, 9 bands): from 5 s (105 irreducible k-points) to 9 s (576 irreducible k-points) on 4 vCPUs (AMD EPYC), summing to 26 s.", "Together these used 57 vCPU-minutes."]}}